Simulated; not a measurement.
{"formula": "SrGeSe2", "space_group": "Pmn2_1", "property": "band gap", "method": {"name": "HSE06, without phonons or spin–orbit coupling, but for the values that name the coupling", "program": "dft", "known_error": "In our tests on 150 semiconductors to which it gave 1 to 4 eV, HSE06 missed the measured gap by 0.3 eV on average, and was up to about 1 eV too narrow in ionic ones."}, "notes": ["HSE06's band edges were sought on its k-mesh, at points where the ground state's bands lie at or near their edges, and where its own levels pointed to a narrower gap. So a place that symmetry doesn't fix is usually taken from those bands, and is only rough.", "In our tests on 16 gaps under 4 eV, HSE06 with the coupling was 0.2 eV narrower than measured on average, and it can be 1 eV narrower in an ionic crystal.", "Coordinates of k are in the reciprocal axes of the conventional cell."], "values": {"band_gap_eV": 1.6, "gap_type": "indirect, but nearly direct", "valence_top_at": "near k = (0.03, 0.5, 0.42)", "conduction_bottom_at": "near k = (0, 0.16, 0.42)", "least_direct_gap_eV": 1.62, "least_direct_gap_at": "near k = (0.03, 0.5, 0.42)", "band_gap_with_spin_orbit_eV": 1.54}, "structure": {"cell": {"a": 4.151, "b": 11.959, "c": 4.4}, "sites": [["Sr", "2a", 0, 0.1334, 0], ["Ge", "2a", 0, 0.6182, -0.0122], ["Se", "2a", 0, 0.3912, 0.8638], ["Se", "2a", 0, 0.8696, 0.002]], "relaxed_in": "r²SCAN+rVV10", "starting_structure": "a calculated one from the Open Quantum Materials Database"}, "ground_state": {"method": "r²SCAN+rVV10", "program": "dft", "energy_above_hull_meV_per_atom": 114, "band_gap_eV": 1.3, "magnetic_order": "none"}, "notes_on_the_results": {"notes": ["At their nearest, the two edges' k-points lie 0.19 Å⁻¹ apart.", "The gap with spin–orbit coupling is HSE06's, less the 0.06 eV that the coupling takes from the gap in r²SCAN on this structure.", "The remaining notes are on the crystal's structure and ground state.", "Another structure of this formula, one from OQMD in space group Pmc2_1, lies 72 meV per atom below the crystal."]}, "run_times": {"this_property": ["HSE06 single point with band energies (8 atoms, 72 k-points, bands at 7 k-points): 27 s on 16 vCPUs (AMD EPYC).", "r²SCAN single point, 2 runs (8 atoms): 12 s (50 k-points) and 19 s (196 k-points) on 4 vCPUs (AMD EPYC).", "r²SCAN single point with band energies, 3 runs (8 atoms, 50 k-points): from 18 s (bands at 86 k-points) to 19 s (bands at 56 k-points) on 4 vCPUs (AMD EPYC), summing to 56 s.", "r²SCAN+SOC single point with band energies (8 atoms, 50 k-points, with a search for the band edges over many further k-points): 34 s on 16 vCPUs (AMD EPYC).", "Together these used 22 vCPU-minutes.", "Of these, the runs added for a study of the band edges with spin–orbit coupling (methods run: r²SCAN, r²SCAN+SOC) used 15 vCPU-minutes.", "A calculation may also rest on runs that weren't added for it."]}}